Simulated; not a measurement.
{"formula": "K2ReBr2Cl4", "space_group": "C2/m", "property": "relaxed structure and formation energy", "method": {"name": "r²SCAN+rVV10", "program": "dft"}, "notes": ["The values with spin–orbit coupling rest on a further run, with no atom moved and the spins started along c. All the others leave it out.", "The hull is built from a list of measured and predicted phases of these elements, in the same method. Most of those were relaxed by a learned potential and then loosely by DFT, which in a few left the potential's cell as it was.", "In our tests the cohesive energies of 22 transition metals missed by 0.4 eV per atom on average, and a compound carries its elements' errors in proportion.", "The formation energy is relative to bcc K, hcp Re, solid Br₂ and Cl₂ molecules.", "Our list of phases has no other structure of this formula, so none was compared.", "Its gap is called direct or indirect in the zone of the magnetic cell, which is twice as large as the crystal's primitive cell and folds its bands.", "Without a U, the gap in r²SCAN+rVV10 of a compound with moments on an open d shell can be several times too narrow.", "With spin–orbit coupling a gap in r²SCAN+rVV10 is usually too narrow, so it needn't be nearer the real one than the gap without.", "The magnetic orders were compared without spin–orbit coupling, which is strong on Re, and can change which is lowest.", "r²SCAN+rVV10 can choose the wrong magnetic order, or give one to a crystal that really has none."], "structure": {"cell": {"a": 12.241, "b": 6.957, "c": 7.043, "beta": 124.94}, "sites": [["K", "4i", 0.2492, 0, 0.7693], ["Re", "2a", 0, 0, 0], ["Br", "4i", 0.2485, 0, 0.2964], ["Cl", "8j", 0.0235, 0.2393, 0.788]], "relaxed_in": "r²SCAN+rVV10", "before_relaxation": {"source": "a calculated one from the Alexandria database", "space_group": "C2/m", "cell": {"a": 12.559, "b": 7.201, "c": 7.366, "beta": 124.3}, "sites": [["K", "4i", 0.2532, 0, 0.7762], ["Re", "2a", 0, 0, 0], ["Br", "4i", 0.2398, 0, 0.3013], ["Cl", "8j", 0.0336, 0.233, 0.8083]]}}, "values": {"formation_energy_eV_per_atom": -1.479, "energy_above_hull_meV_per_atom": 3, "cohesive_energy_eV_per_atom": 3.48, "band_gap_eV": 1.77, "gap_is_direct": false, "least_direct_gap_eV": 1.93, "density_g_per_cm3": 3.82, "volume_Å3_per_atom": 27.32, "magnetic_order": "antiferromagnetic", "kind_of_order_is_decided_in_this_method": true, "net_moment_μB_per_formula_unit": 0.0, "formation_energy_with_spin_orbit_eV_per_atom": -1.471, "band_gap_with_spin_orbit_eV": 1.59, "dimensions_of_bonding": 3, "is_polar": false, "nearest_neighbours_Å": {"Re–Cl": 2.36, "Re–Br": 2.52, "K–Cl": 3.29}, "neighbours": {"K": "8 Cl (4 at 3.29, 2 at 3.75 and 2 at 3.78 Å) and 4 Br (1 at 3.33, 2 at 3.51 and 1 at 3.72 Å) [KCl₈Br₄ cuboctahedron]", "Re": "4 Cl at 2.36 Å and 2 Br at 2.52 Å [ReCl₄Br₂ octahedron]", "Br": "1 Re at 2.52 Å and 4 K (1 at 3.33, 2 at 3.51 and 1 at 3.72 Å)", "Cl": "1 Re at 2.36 Å and 4 K (2 at 3.29, 1 at 3.75 and 1 at 3.78 Å)"}, "lowest_mixture_of_other_formulas": [{"formula": "K2ReCl6", "space_group": "Fm-3m", "share_of_atoms": 0.667, "formation_energy_eV_per_atom": -1.634, "structure_is_from": "the Materials Project"}, {"formula": "K2ReBr6", "space_group": "C2/m", "share_of_atoms": 0.333, "formation_energy_eV_per_atom": -1.178, "structure_is_from": "OQMD"}], "energy_above_that_mixture_meV_per_atom": 3}, "notes_on_the_results": {"notes": ["DFT reaches this structure both by itself and after a learned potential has taken the relaxation's first steps. No distortion of lower symmetry was looked for, except any that an order of spins or orbitals brings, so the crystal may be unstable against one."], "on_the_method": {"known_error": "On compounds with a large volume per atom in our tests, it missed measured formation enthalpies by 0.06 eV per atom and volumes by 1.7% on average. Its competing phases and elements may have used any of our builds. Put on one zero, their energies agreed within 0.13 meV per atom in nine of ten, but about one magnetic run in fifty ended in another state."}}, "run_times": {"relaxation_and_ground_state": ["The learned potential PET-MAD, first guess at the structure, which DFT may not use (9 atoms): 13 s on 4 vCPUs (AMD EPYC).", "r²SCAN+rVV10 single point, 6 runs (9 atoms): from 9 s (48 k-points, spin-polarised, light settings) to 22 s (36 k-points, spin-polarised) on 4 vCPUs, summing to 81 s.", "r²SCAN+rVV10 single point, 9 runs (spin-polarised): from 5 s (18 atoms, 24 k-points, light settings) to 16 s (18 atoms, 90 k-points) on 16 vCPUs, summing to 75 s.", "r²SCAN+rVV10 relaxation, 2 runs (9 atoms, spin-polarised): 9 s (3×3×3 k-mesh, 5 steps) and 13 s (48 k-points, 7 steps) on 16 vCPUs (Intel Xeon).", "r²SCAN+rVV10 single point with band energies, 3 runs (18 atoms, spin-polarised): from 6 s (18 k-points, bands at 11 k-points) to 41 s (90 k-points, bands at 65 k-points) on 16 vCPUs, summing to 61 s.", "r²SCAN+rVV10+SOC single point with band energies, 2 runs (18 atoms, 18 k-points): 19 s (bands at 11 k-points) and 25 s (with a search for the band edges over many further k-points) on 16 vCPUs (Intel Xeon).", "Together these used 60 vCPU-minutes."]}}